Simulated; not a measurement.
{"formula": "Ag2HgGeF8", "space_group": "P2/m", "property": "Bader charges", "method": {"name": "r²SCAN, with Bader's analysis of the density", "program": "our DFT code", "known_error": "In our tests on over 100 crystals, our DFT code's and VASP's mean charges of an element differed by 0.01 e in the median, and by about 0.3 e at most, in perchlorates, where our DFT code's match a calculation with all the electrons."}, "notes": ["Sites are numbered by element in the order of the structure's list, and are given only where an element's atoms differ by 0.05 e or more.", "A Bader charge is not an oxidation state: in a salt it's usually smaller, and in an alloy it also counts how the atoms share the space.", "Our own script averages the atoms' charges, and gives any maximum of the density on a bond between two like atoms of a non-metal or metalloid to those atoms.", "The values leave out spin–orbit coupling.", "The remaining notes are on the crystal's structure and ground state.", "r²SCAN puts Cu's and Ag's filled d levels too high, so such a compound's gap is typically 1 to 2 eV too narrow, and can close."], "structure": {"cell": {"a": 4.99, "b": 7.224, "c": 5.108, "beta": 92.44}, "sites": [["Ag", "2i", 0, 0.2663, 0], ["Hg", "1g", 0.5, 0, 0.5], ["Ge", "1h", 0.5, 0.5, 0.5], ["F", "2m", 0.1872, 0, 0.234], ["F", "2n", 0.1982, 0.5, 0.2952], ["F", "4o", 0.3641, 0.3197, 0.7026]], "relaxed_in": "r²SCAN", "starting_structure": "a calculated one from the Alexandria database"}, "values": {"mean_charges_e": {"Ag": 0.84, "Hg": 1.29, "Ge": 2.79, "F": -0.72}, "charges_of_unlike_sites_e": {"F1": -0.66, "F2": -0.74, "F3": -0.75}, "mean_basin_volumes_Å3": {"Ag": 20.0, "Hg": 22.1, "Ge": 5.5, "F": 14.5}}, "ground_state": {"method": "r²SCAN", "program": "our DFT code", "energy_above_hull_meV_per_atom": 25, "magnetic_order": "none"}, "run_times": {"this_property": ["Our DFT code, r²SCAN single point with Bader charges (12 atoms, 216 k-points): 36 s on 4 vCPUs (Intel Xeon)."]}}